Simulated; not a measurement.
{"formula": "Ag2CdSnS4", "space_group": "Pc", "property": "self-trapping of a carrier as a small polaron", "of": {"carrier": "hole"}, "method": {"name": "r²SCAN+rVV10 supercell at one k-point, searched from several distortions in PBEsol, with the carrier's self-interaction avoided by taking its energy from an orbital of the distorted, neutral cell and its forces from a run with a twentieth of it", "program": "VASP 6.6.1, with our DFT code for the permittivities", "known_error": "In 34 cases in oxides and halides, of which only three were free holes, it agreed with measurement on whether a carrier traps itself."}, "notes": ["Only a few of the crystal's bonds and sites were distorted, so a trap elsewhere isn't ruled out.", "The values leave out spin–orbit coupling.", "The remaining notes are on the crystal's structure and ground state.", "r²SCAN+rVV10 puts Cu's and Ag's filled d levels too high, so such a compound's gap is typically 0.6 to 1.1 eV too narrow, and can close."], "structure": {"cell": {"a": 6.73, "b": 7.037, "c": 10.608, "beta": 129.5}, "sites": [["Ag", "2a", 0, 0.1566, 0], ["Ag", "2a", 0.2629, 0.3293, 0.7515], ["Cd", "2a", 0.7474, 0.324, 0.2448], ["Sn", "2a", 0.4981, 0.1742, 0.4981], ["S", "2a", 0.1353, 0.3306, 0.2552], ["S", "2a", 0.3736, 0.1474, 0.9961], ["S", "2a", 0.6271, 0.3324, 0.7421], ["S", "2a", 0.8579, 0.1781, 0.5]], "relaxed_in": "r²SCAN+rVV10", "starting_structure": "a calculated one from the Open Quantum Materials Database"}, "values": {"trapping_energy_eV": 0.0}, "ground_state": {"method": "r²SCAN+rVV10", "program": "our DFT code", "energy_above_hull_meV_per_atom": 6, "magnetic_order": "none"}, "notes_on_the_results": {"notes": ["The supercell has 48 atoms, and its images lie 9.7 Å apart. In that cell, at one mean-value k-point, away from Γ, VASP relaxed six starting distortions with PBEsol, in which none bound the hole, and then the likeliest of them with r²SCAN+rVV10. In r²SCAN+rVV10, at that k-point, the undistorted cell's highest filled orbital is 50% on S and 44% on Ag, counting only what lies within spheres about the atoms.", "No self-trapped hole was found. From the likeliest starting structure it spread too far to count as localised in both functionals, even when the forces that it exerts on the atoms were artificially increased. So the trapping energy is given as 0. A large polaron, wider than the cell, isn't ruled out.", "A starting distortion around a single atom was calculated for S and Ag, and for no other element. A lower state may have been missed, since the starting structures covered two of the four sites of S."]}, "run_times": {"this_property": ["Our DFT code, r²SCAN single point (16 atoms, 36 k-points): 19 s on 4 vCPUs (AMD EPYC).", "Our DFT code, r²SCAN single point (16 atoms, 96 k-points): 12 s on 16 vCPUs (AMD EPYC).", "Our DFT code, r²SCAN single point with band energies (16 atoms, 72 k-points, bands at 127 k-points): 30 s on 16 vCPUs (AMD EPYC).", "Our DFT code, r²SCAN single point with band energies (16 atoms, 72 k-points, bands at 5 k-points): 36 s on 4 vCPUs (AMD EPYC).", "Our DFT code, r²SCAN DFPT Γ-point phonons, permittivity and Born charges with their ground state (16 atoms, 72 k-points, 294-point k-mesh for the density and further k-points of its own for the field's response): 7.8 min on 16 vCPUs (AMD EPYC).", "pydefect, finite-size charge corrections, 3 runs: 2 to 3 s each on 4 vCPUs (AMD EPYC), summing to 8 s."]}}